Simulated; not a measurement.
{"formula": "Ca2ZrO4", "space_group": "Pbam", "property": "point defect", "of": {"defect": "Nb on Zr's site"}, "method": {"name": "DD-RSH-CAM supercell at one k-point, with the atoms held where r²SCAN left them after a search in PBEsol, and corrected for its size, with a higher spin's energy counted from its closed shell's by a second code", "program": "VASP 6.6.1, with our DFT code for the band gap and the permittivities, our DFT code for the energy of a higher spin against its closed shell, and pydefect 0.10.1 for the correction", "known_error": "Seventeen donors' levels were 0.19 eV from measured ones on average, but the six deeper than 0.1 eV were 0.4 off and the worst 1.7. None of those checks against measurement had a state whose energy was counted from its closed shell's by a second code, as one is here."}, "notes": ["Charges from +1 to −1 were calculated, in a supercell of 84 atoms whose images lie 11.4 Å apart. There, at one mean-value k-point, away from Γ, VASP relaxed eleven defect structures with PBEsol, and then, with r²SCAN, the best at each charge that the defect held. A relaxation stops, often at its first step in the second functional, once it is predicted to gain under 4 meV more in the first or 8 meV in the second, and that gain is counted. One that runs out of steps may have up to 50 meV left. The size correction (after Kumagai and Oba) uses a static permittivity of 13 to 25 by axis.", "Where Nb has a partly filled d or f shell, its levels are less sure, since its structures and spins come from semilocal functionals, and a hybrid too can misplace such a shell.", "The remaining notes are on the crystal's structure and ground state.", "The gap in r²SCAN is typically 20 to 30% too narrow, by our tests."], "caution": "The crystal's structure or ground state is in some doubt; see the notes after the results.", "values": {"host_band_gap_eV": 6.95, "stable_charges": [1, 0, -1], "transition_levels": [{"charges": "+1/0", "above_valence_band_eV": 4.54, "below_conduction_band_eV": 2.4}, {"charges": "0/-1", "above_valence_band_eV": 5.84, "below_conduction_band_eV": 1.11}]}, "structure": {"cell": {"a": 5.716, "b": 9.854, "c": 3.289}, "sites": [["Ca", "4g", 0.0667, 0.3197, 0], ["Zr", "2b", 0, 0, 0.5], ["O", "4g", 0.2293, 0.0439, 0], ["O", "4h", 0.1389, 0.8055, 0.5]], "relaxed_in": "r²SCAN", "starting_structure": "a calculated one from the Open Quantum Materials Database"}, "ground_state": {"method": "r²SCAN", "program": "our DFT code", "energy_above_hull_meV_per_atom": 0, "magnetic_order": "none"}, "notes_on_the_results": {"notes": ["VASP then ran DD-RSH-CAM on three of the defect's structures and on the perfect cell, with the atoms held. Those are the states that were stable in r²SCAN or might become so, with any other spin that lay lowest in PBEsol but that neither of the two could hold, and the hybrid hasn't tested any other charge. The valence-band top is the perfect cell's highest level, moved by r²SCAN's step from its k-point to the true top, and the gap of 6.9 eV is DD-RSH-CAM's by our DFT code. DD-RSH-CAM's share of exact exchange falls from 100% at short range to 26% at long range, which is the inverse of the crystal's electronic permittivity, and is half way between at 0.3 Å. Where a band edge is made of d levels whose shell isn't full, DD-RSH-CAM's gap can be far too wide: by 1 to 3 eV in the monoxides from MnO to NiO (Liu et al., 2020, J. Phys.: Condens. Matter 32, 015502). In our tests it is 0.7 eV too wide in TiO₂, whose shell is empty, and in LiCoO₂, whose cobalt has no moment, it is 6.5 eV where HSE06 gives 4.2.", "As the Fermi level rises through the gap, the defect's charge goes from +1 to 0, then −1. (+1/0) lies 4.54 eV above the valence-band top and 2.40 eV below the conduction-band bottom. (0/−1) lies 5.84 eV above the valence-band top and 1.11 eV below the conduction-band bottom.", "At a charge of +1, it has 6 O at 2.00 to 2.06 Å, where Zr had 6 O at 2.07 to 2.15 Å. At a charge of 0, with one unpaired electron and 87% of the atoms' spin on one Nb, it has 6 O at 2.00 to 2.18 Å, where Zr had 6 O at 2.07 to 2.15 Å. At a charge of −1, with two unpaired electrons and 77% of the atoms' spin on one Nb, it has 6 O at 2.11 to 2.29 Å, where Zr had 6 O at 2.07 to 2.15 Å.", "Where a closed shell's last filled and first empty orbitals lay close in energy and were at least partly localised, our DFT code relaxed it in r²SCAN both without spin and as a triplet. For the charge of −1, where they lay 0.77 eV apart, the triplet was then relaxed in VASP too, and there it lies 0.23 eV lower than the closed shell, and so takes its place. Our DFT code then ran DD-RSH-CAM on both spins, each held at its own structure in r²SCAN. The higher spin's energy is VASP's for the closed shell plus our DFT code's difference, and its atoms' spins are our DFT code's, by Hirshfeld's partition. In DD-RSH-CAM the triplet at −1 is 0.39 eV lower than the closed shell, and takes its place. No state with opposed spins and no net moment was sought.", "Each charge's spin was chosen at a k-point that splits degenerate levels, and in PBEsol unless another came close there or a triplet was run as above, so a higher one may be the true one. Only the nearest neighbours are listed, so longer bonds may be left out.", "The remaining notes are on the crystal's structure and ground state.", "Learned potentials relaxed some other structures of this formula and put them higher, and DFT didn't calculate them, so one may still be lower."]}, "run_times": {"this_property": ["Our DFT code, r²SCAN DFPT permittivity and Born charges with their ground state (14 atoms, 60 k-points, further k-points of its own for the field's response): 9 s on 16 vCPUs (AMD EPYC).", "Our DFT code, RPA@r²SCAN dielectric matrix at one q-point with its ground state (14 atoms, 4 k-points, 773 empty bands, 150 eV screening cutoff): 17 s on 16 vCPUs (AMD EPYC).", "Our DFT code, DD-RSH-CAM single point (14 atoms, 30 k-points): 32 s on 16 vCPUs (AMD EPYC).", "Our DFT code, DD-RSH-CAM's screened stand-in single point with band energies (14 atoms, 30 k-points, bands at 1 k-point): 46 s on 16 vCPUs (AMD EPYC).", "Our DFT code, r²SCAN single point (14 atoms, 60 k-points): 12 s on 4 vCPUs (Intel Xeon Platinum 8259CL).", "Our DFT code, HSE06 single point with band energies (14 atoms, 30 k-points, bands at 1 k-point): 30 s on 16 vCPUs (AMD EPYC).", "Our DFT code, r²SCAN single point with band energies (14 atoms, 135 k-points, bands at 4 k-points): 13 s on 4 vCPUs (Intel Xeon 6975P-C).", "Our DFT code, r²SCAN DFPT Γ-point phonons, permittivity and Born charges with their ground state (14 atoms, 60 k-points, further k-points of its own for the field's response): 68 s on 4 vCPUs (Intel Xeon 6975P-C).", "pydefect, finite-size charge corrections, 15 runs: 2 to 3 s each on 4 vCPUs, summing to 33 s.", "Our DFT code, r²SCAN relaxation of a supercell's atoms, to compare its spins, 2 runs (84 atoms, 1 k-point): 51 s (2 steps) and 7.5 min (spin-polarised, 4 steps) on 4 vCPUs (Intel Xeon).", "Our DFT code, DD-RSH-CAM single point of a supercell, to compare its spins, 2 runs (84 atoms, 1 k-point): 5.6 min and 18 min (spin-polarised) on 4 vCPUs (Intel Xeon).", "Its runs, timed or not, include those on the perfect crystal, and the semilocal search for the defect's structures."]}}